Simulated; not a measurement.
{"formula": "Hf2Co", "space_group": "I4/mcm", "property": "relaxed structure and formation energy", "method": {"name": "r²SCAN", "program": "dft", "known_error": "On magnetic metals in our tests, it missed measured formation enthalpies by 0.08 eV per atom and volumes by 2% on average. Its competing phases and elements may have used any of our builds. Put on one zero, their energies agreed within 0.13 meV per atom in nine of ten, but about one magnetic run in fifty ended in another state."}, "notes": ["A learned potential took the relaxation's first steps, and DFT finished it. No distortion of lower symmetry was looked for, except any that an order of spins or orbitals brings, so the crystal may be unstable against one.", "The values with spin–orbit coupling rest on a further run, with no atom moved and the spins started along c. All the others leave it out.", "The hull is built from a list of measured and predicted phases of these elements, in the same method. Most of those were relaxed by a learned potential and then loosely by DFT, which in a few left the potential's cell as it was.", "In our tests the cohesive energies of 22 transition metals missed by 0.4 eV per atom on average, and a compound carries its elements' errors in proportion.", "The states at the Fermi level are averaged over about 0.1 eV.", "The formation energy is relative to hcp Hf and ferromagnetic fcc Co (lower in r²SCAN than its usual form).", "r²SCAN puts the magnetic metals Cr, Fe and Co too low in energy beside many of their compounds, so one that has been made can seem unstable, most of all where that element is among its competing phases. In our tests, the formation energies of CoSb, Co₂P, Zr₂Co, HfCo₂, FeGe, FeSi and Cr₃Si lay about 0.1 to 0.2 eV per atom above measured ones, but those of Pt's alloys with Cr or Fe (CrPt₃, FePt, FePt₃ and Fe₃Pt) lay about as far below.", "r²SCAN can give a metal moments that are too large, or that the real one lacks, and can choose the wrong order."], "values": {"formation_energy_eV_per_atom": -0.212, "energy_above_hull_meV_per_atom": 63, "cohesive_energy_eV_per_atom": 6.03, "band_gap_eV": 0.0, "states_at_fermi_level_per_eV_per_atom": 0.67, "unenhanced_sommerfeld_coefficient_mJ_per_K2_per_mol_of_atoms": 1.58, "density_g_per_cm3": 12.85, "volume_Å3_per_atom": 17.92, "magnetic_order": "antiferromagnetic", "kind_of_order_is_decided_in_this_method": true, "net_moment_μB_per_formula_unit": 0.0, "formation_energy_with_spin_orbit_eV_per_atom": -0.221, "band_gap_with_spin_orbit_eV": 0.0, "states_at_fermi_level_with_spin_orbit_per_eV_per_atom": 0.69, "dimensions_of_bonding": 3, "is_polar": false, "nearest_neighbours_Å": {"Hf–Co": 2.68}, "neighbours": {"Hf": "4 Co at 2.68 Å and 11 Hf at 3.06 to 3.53 Å", "Co": "8 Hf at 2.68 Å and 2 Co at 2.77 Å"}, "lowest_mixture_of_other_formulas": [{"formula": "HfCo", "space_group": "Pm-3m", "share_of_atoms": 0.667, "formation_energy_eV_per_atom": -0.412, "structure_is_from": "the Materials Project"}, {"formula": "Hf", "share_of_atoms": 0.333}], "energy_above_that_mixture_meV_per_atom": 63}, "measured": ["Measured on CoHf2 (E9_3, Fd-3m): band gap 0 eV (a metal, no gap)."], "structure": {"cell": {"a": 6.236, "c": 5.531}, "sites": [["Hf", "8h", 0.1757, 0.6757, 0], ["Co", "4a", 0, 0, 0.25]], "relaxed_in": "r²SCAN", "before_relaxation": {"source": "a calculated one from the Alexandria database", "space_group": "I4/mcm", "cell": {"a": 6.252, "c": 5.52}, "sites": [["Hf", "8h", 0.1752, 0.6752, 0], ["Co", "4a", 0, 0, 0.25]]}}, "notes_on_the_results": {"notes": ["Another structure of this formula, one from the Materials Project in space group Fd-3m, lies 22 meV per atom above the crystal.", "The relaxed crystal is itself among the listed phases, one built by analogy."]}, "run_times": {"relaxation_and_ground_state": ["The learned potential PET-OMat, first guess at the structure, which DFT may not use (6 atoms): 7 s on 4 vCPUs (Intel Xeon).", "r²SCAN single point, 12 runs: from 10 s (6 atoms, 288 k-points, light settings) to 85 s (12 atoms, 144 k-points, spin-polarised, light settings) on 4 vCPUs (Intel Xeon), summing to 7.4 min.", "r²SCAN single point, 2 runs (12 atoms, spin-polarised): 28 s (384 k-points) and 68 s (180 k-points, light settings) on 16 vCPUs.", "r²SCAN relaxation, 2 runs (6 atoms, 7×7×7 k-mesh, 5 steps): 22 to 23 s each on 4 vCPUs (Intel Xeon).", "r²SCAN relaxation (12 atoms, 180 k-points, spin-polarised, 5 steps): 44 s on 16 vCPUs (Intel Xeon).", "r²SCAN single point with band energies (12 atoms, 384 k-points, bands at 193 k-points, spin-polarised): 63 s on 16 vCPUs (Intel Xeon).", "r²SCAN single point with density of states (12 atoms, 108 k-points, 864-point k-mesh for the density of states, spin-polarised): 72 s on 16 vCPUs (Intel Xeon).", "r²SCAN+SOC single point with density of states (12 atoms, 108 k-points, 864-point k-mesh for the density of states): 3.9 min on 16 vCPUs (Intel Xeon).", "Together these used 2.8 vCPU-hours."]}}